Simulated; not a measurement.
{"series": "cyclo[CCHCHCHCHCH]* → CHCHCHCHCCH*, on the clean faces of conductors", "what_changes": "the face", "about": "These values are gathered from the members' own records, and the series may have further members that aren't given here. A pair of members is compared in the methods that have both. The methods disagree on it if two put it in opposite orders, each by more than any stated margin, and it's otherwise too close to tell if one is within that margin. Signs are counted likewise. A percentage is null where the mean size is within the margin. Agreement between methods doesn't show that they're right.", "quantities": [{"quantity": "the reaction's energy, in eV", "methods_and_checks": ["Plane-wave PAW DFT. rev-vdW-DF2 made the structures and vibrations, from starts that learned potentials proposed, and r²SCAN+rVV10, optB88-vdW and RPBE are single points on those structures. optB88-vdW is close kin to rev-vdW-DF2, so their agreement shows little, and RPBE has no dispersion, so it binds large fragments too weakly. A star marks what is adsorbed. Each fragment is alone in its cell on a clean face, where a film that grows is crowded and rough. Energies are electronic, with no zero-point energy unless they say so. Against 9 binding energies of H, O and small molecules on Ru, Rh and Ir, derived from measurements, the mean absolute error was 0.33 eV (29% of the mean size) in rev-vdW-DF2, 0.49 (43%) in r²SCAN+rVV10, 0.33 (29%) in optB88-vdW and 0.29 (25%) in RPBE. In rev-vdW-DF2, all of them were too strong. RPBE's error is mostly that of NH₃ and two alkanes, which it binds too weakly or not at all. In rev-vdW-DF2, 7 differences between them of over 0.2 eV (0.61 on average) were 25% off, and 100% had the right sign. So rev-vdW-DF2 missed our pass mark (0.2 eV and 25%, with differences under 50% off and 85% right in sign). Trends between faces are barely tested. No measured case had a halogen, a precursor or a large ligand, or was on Mo or a compound."], "members": [{"member": "Cu(111)", "rev-vdW-DF2": 1.66, "r²SCAN+rVV10": 1.33, "optB88-vdW": 1.86, "RPBE": 2.14}, {"member": "Mo(111)", "rev-vdW-DF2": -0.45, "r²SCAN+rVV10": -0.5, "optB88-vdW": -0.41, "RPBE": -0.4}, {"member": "TiN(100)", "rev-vdW-DF2": 2.03, "r²SCAN+rVV10": 1.94, "optB88-vdW": 1.97, "RPBE": 2.69}, {"member": "W(110)", "rev-vdW-DF2": -1.36, "r²SCAN+rVV10": -1.63, "optB88-vdW": -1.19, "RPBE": -1.3}], "agreement": {"margin": 0.05, "all methods but RPBE": {"on_each_member's_sign": {"agree": 4, "disagree": 0}, "on_each_pair's_order": {"agree": 6, "disagree": 0}}, "all methods": {"on_each_member's_sign": {"agree": 4, "disagree": 0}, "on_each_pair's_order": {"agree": 6, "disagree": 0}}, "r²SCAN+rVV10 against rev-vdW-DF2": {"on_each_member's_sign": {"agree": 4, "disagree": 0}, "on_each_pair's_order": {"agree": 6, "disagree": 0}, "mean_difference": -0.185, "mean_absolute_difference_as_percent_of_the_mean_size": 13.5, "mean_absolute_difference_in_changes_between_members_as_percent_of_their_mean_size": 8.3}, "optB88-vdW against rev-vdW-DF2": {"on_each_member's_sign": {"agree": 4, "disagree": 0}, "on_each_pair's_order": {"agree": 6, "disagree": 0}, "mean_difference": 0.0875, "mean_absolute_difference_as_percent_of_the_mean_size": 8.5, "mean_absolute_difference_in_changes_between_members_as_percent_of_their_mean_size": 7.4}, "RPBE against rev-vdW-DF2": {"on_each_member's_sign": {"agree": 4, "disagree": 0}, "on_each_pair's_order": {"agree": 6, "disagree": 0}, "mean_difference": 0.313, "mean_absolute_difference_as_percent_of_the_mean_size": 22.7, "mean_absolute_difference_in_changes_between_members_as_percent_of_their_mean_size": 18.3}}}, {"quantity": "the barrier, as the rise from the reactants to the highest of them, the top and the products, in eV", "methods_and_checks": ["Plane-wave PAW DFT. rev-vdW-DF2 made the structures and vibrations, from starts that learned potentials proposed, and r²SCAN+rVV10, optB88-vdW and RPBE are single points on those structures. optB88-vdW is close kin to rev-vdW-DF2, so their agreement shows little, and RPBE has no dispersion, so it binds large fragments too weakly. A star marks what is adsorbed. Each fragment is alone in its cell on a clean face, where a film that grows is crowded and rough. Energies are electronic, with no zero-point energy unless they say so. Against 15 barriers of small molecules on Ru, Rh, Ir and NiAl, derived from measurements (three are those of functionals that match molecular beams, one of them RPBE), the mean absolute error was 0.41 eV (46% of the mean size) in rev-vdW-DF2, 0.50 (55%) in r²SCAN+rVV10, 0.35 (39%) in optB88-vdW and 0.16 (18%) in RPBE. On average rev-vdW-DF2 put the 7 from the gas 0.56 eV (77%) too low, the 5 splittings on the surface 0.29 eV (31%) too low and the 3 recombinations 0.28 eV (22%) too high. In rev-vdW-DF2, 29 differences between them of over 0.2 eV (0.87 on average) were 58% off, and 86% had the right sign. So rev-vdW-DF2 missed our pass mark (0.2 eV and 25%, with differences under 50% off and 85% right in sign). RPBE met it. Trends between faces are barely tested. No measured case had a halogen, a precursor or a large ligand, or was on Mo or a silicide."], "members": [{"member": "Cu(111)", "rev-vdW-DF2": 2.49, "r²SCAN+rVV10": 2.32, "optB88-vdW": 2.64, "RPBE": 2.95}, {"member": "Mo(111)", "rev-vdW-DF2": 0.55, "r²SCAN+rVV10": 0.58, "optB88-vdW": 0.58, "RPBE": 0.6}, {"member": "TiN(100)", "rev-vdW-DF2": 2.8, "r²SCAN+rVV10": 2.76, "optB88-vdW": 2.74, "RPBE": 3.51}, {"member": "W(110)", "rev-vdW-DF2": 0.68, "r²SCAN+rVV10": 0.62, "optB88-vdW": 0.76, "RPBE": 0.73}], "agreement": {"margin": 0.05, "all methods but RPBE": {"on_each_member's_sign": {"agree": 4, "disagree": 0}, "on_each_pair's_order": {"agree": 5, "disagree": 0, "too_close_to_tell": 1}}, "all methods": {"on_each_member's_sign": {"agree": 4, "disagree": 0}, "on_each_pair's_order": {"agree": 5, "disagree": 0, "too_close_to_tell": 1}}, "r²SCAN+rVV10 against rev-vdW-DF2": {"on_each_member's_sign": {"agree": 4, "disagree": 0}, "on_each_pair's_order": {"agree": 5, "disagree": 0, "too_close_to_tell": 1}, "mean_difference": -0.06, "mean_absolute_difference_as_percent_of_the_mean_size": 4.6, "mean_absolute_difference_in_changes_between_members_as_percent_of_their_mean_size": 7.2}, "optB88-vdW against rev-vdW-DF2": {"on_each_member's_sign": {"agree": 4, "disagree": 0}, "on_each_pair's_order": {"agree": 6, "disagree": 0}, "mean_difference": 0.05, "mean_absolute_difference_as_percent_of_the_mean_size": 4.9, "mean_absolute_difference_in_changes_between_members_as_percent_of_their_mean_size": 7.9}, "RPBE against rev-vdW-DF2": {"on_each_member's_sign": {"agree": 4, "disagree": 0}, "on_each_pair's_order": {"agree": 6, "disagree": 0}, "mean_difference": 0.317, "mean_absolute_difference_as_percent_of_the_mean_size": 19.5, "mean_absolute_difference_in_changes_between_members_as_percent_of_their_mean_size": 27.9}}}]}